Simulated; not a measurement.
{"step": "Hf(CH3)2Cp2* → Hf(cyclo[CCHCHCHCH])(CH3)2(Cp)* + H*", "abbreviations": {"Cp": "cyclopentadienyl, C5H5"}, "face": "HfSi(210)", "about": "Part of a network of reactions for the thermal atomic layer deposition of HfSi on itself. The slab was cut from the crystal at rev-vdW-DF2's lattice (a = 6.878, b = 3.778, c = 5.234 Å), and is 6.0 Å thick, with its lowest 42% of atoms held and Si outermost. In rev-vdW-DF2 it had the lowest surface energy of 39 endings of 9 low-index faces that aren't polar, each in its smallest cell, at chemical potentials midway between those of the film's equilibria with its two neighbouring solids. In rev-vdW-DF2's tests of this slab with Cl, CO and an adatom, a finer k-mesh than the energies' moved an energy of adsorption by up to 0.004 eV (0.2%), a wider cell (where the site was the same) by 0.009 eV (0.5%), and more held layers by 0.07 eV (4.1%), where the percentages are of those energies' mean size.", "method": "Plane-wave PAW DFT in our DFT code. rev-vdW-DF2 made the structures and vibrations, from starts that learned potentials proposed, and r²SCAN+rVV10, optB88-vdW and RPBE are single points on those structures. optB88-vdW is close kin to rev-vdW-DF2, so their agreement shows little, and RPBE has no dispersion, so it binds large fragments too weakly. A star marks what is adsorbed. Each fragment is alone in its cell on a clean face, where a film that grows is crowded and rough. Energies are electronic, with no zero-point energy unless they say so. The slab is Hf48Si48, with its lowest 40 atoms held, in a cell of 2.14 nm² by 25 Å, with a dipole correction. Its k-mesh is 2×2 shifted for structures and 2×2 shifted for energies, which are extrapolated from a Gaussian smearing of 0.2 eV. Each energy had a search for lower electronic states. rev-vdW-DF2's also tested for a magnet, and the other methods have spin only where it found one. Wavenumbers are with the slab held still, so by the reduced mass the stretch of a bond to one of its atoms is too low, by up to about half where that atom is much the lighter. Reactants and products are each at their lowest found, and apart, from runs that aren't among those timed here. For a metal complex that any cycle doses, a whole silane, H2, O2, O3 and N2O, that is only among the forms in which it lands from the gas. Free molecules and solids were relaxed in rev-vdW-DF2 too, in cells and meshes of their own, and each method has one cutoff for them and the slab. Atoms count as bonded within 1.22 times the sum of their covalent radii plus 0.1 Å, and hollows of different stacking aren't told apart.", "search": "The learned potential PET-MAD began 18 scans and 40 guesses with the bonds half made, and refined the lowest, which it also tried at 24 other places. Another learned potential climbed from 32 copies of the lowest tops. DFT tried 3 of the lowest paths, and a lower one may exist. Moves between sites and conformers are taken to be faster than the step. One calculator jumped between all these structures, which is the likely cause of any warning on its trajectory's energy.", "known_errors": ["Against 15 barriers of small molecules on Ru, Rh, Ir and NiAl, derived from measurements (three are those of functionals that match molecular beams, one of them RPBE), the mean absolute error was 0.41 eV (46% of the mean size) in rev-vdW-DF2, 0.50 (55%) in r²SCAN+rVV10, 0.35 (39%) in optB88-vdW and 0.16 (18%) in RPBE. On average rev-vdW-DF2 put the 7 from the gas 0.56 eV (77%) too low, the 5 splittings on the surface 0.29 eV (31%) too low and the 3 recombinations 0.28 eV (22%) too high. In rev-vdW-DF2, 29 differences between them of over 0.2 eV (0.87 on average) were 58% off, and 86% had the right sign. So rev-vdW-DF2 missed our pass mark (0.2 eV and 25%, with differences under 50% off and 85% right in sign). RPBE met it. Trends between faces are barely tested. No measured case had a halogen, a precursor or a large ligand, or was on Mo or a silicide.", "In all 26 whole reactions that were checked against tabulated enthalpies (of metal halides, carbonyls and RuO₄), all four methods put the way from the gaseous precursor to the film too far uphill, by a mean 1.6 to 1.9 eV a molecule (47% to 57% of the mean size). Their spread doesn't show this error, and how it's shared among the steps is unknown.", "A random 162 steps were searched again on PET-MAD alone, about three times as hard and from another seed. In rev-vdW-DF2 its top was over 0.1 eV lower (about 14% of a typical barrier) in 24, and that much higher in 11. Only 10 of the lower ones were converged saddles that lead to the products, and those were at most 0.5 eV lower.", "As a test of the program alone, VASP made r²SCAN+rVV10 single points on the same structures for 1099 steps of smaller fragments without spin. Its barriers differed from our DFT code's by a mean 0.004 eV (0.6% of their mean size), and by at most 0.03."], "outcome": "The top is a saddle that was converged on DFT's forces, with a negative curvature along its mode. DFT relaxations from its two sides gave the structures before and after it. Those could stop at 0.05 eV/Å, so either may be a shelf and no true minimum.", "reaction_energy_eV": {"rev-vdW-DF2": -0.54, "r²SCAN+rVV10": -0.47, "optB88-vdW": -0.3, "RPBE": 0.71, "range": "1.25 eV, 248% of their mean size (0.24 eV without RPBE)", "signs": "differ, but only by RPBE's"}, "in_rev-vdW-DF2": {"apart": {"Hf(CH3)2Cp2*": "C to 1 Hf (×2)", "Hf(cyclo[CCHCHCHCH])(CH3)2(Cp)*": "Hf to 3 Hf and 2 Si; C to 1 Hf (×5); H to 1 Hf (×3); C to 1 Hf and 1 Si; C to 2 Hf", "H*": "H to 2 Hf"}, "along_the_path": {"before": {"eV_against_the_top_on_the_structures_mesh": -0.82, "parting_C26–H27_Å": 1.09, "bonded": "C to 1 Hf; H to 1 Hf"}, "top": {"eV_against_the_top_on_the_structures_mesh": 0.0, "parting_C26–H27_Å": 1.61, "bonded": "C to 1 Hf (×2); H to 1 Hf; H to 2 Hf"}, "after": {"eV_against_the_top_on_the_structures_mesh": -0.34, "parting_C26–H27_Å": 2.37, "bonded": "C to 1 Hf (×2); H to 1 Hf; H to 2 Hf"}}, "at_the_top": {"bonds_to_the_slab_Å": {"C2–Hf(s)": [2.67], "H3–Hf(s)": [2.25], "C26–Hf(s)": [2.36], "H27–Hf(s)": [1.97, 2.32]}, "own_bonds_Å": {"Hf1–C2": 2.3, "Hf1–C6": 2.24, "Hf1–C10": 2.53, "Hf1–C12": 2.52, "C10–C12": 1.42, "Hf1–C14": 2.5, "C12–C14": 1.42, "Hf1–C16": 2.51, "C14–C16": 1.42, "Hf1–C18": 2.5, "C10–C18": 1.42, "C16–C18": 1.42, "Hf1–C20": 2.46, "Hf1–C22": 2.46, "C20–C22": 1.43, "Hf1–C24": 2.54, "C22–C24": 1.42, "Hf1–C26": 2.68, "C24–C26": 1.44, "Hf1–C28": 2.55, "C20–C28": 1.42, "C26–C28": 1.44}, "bader_charge_e": -0.68, "bader_charges_e": {"Hf1": 2.07, "C2": -0.56, "C6": -0.48, "C10": -0.13, "C12": -0.13, "C14": -0.15, "C16": -0.14, "C18": -0.16, "C20": -0.18, "C22": -0.18, "C24": -0.16, "C26": -0.41, "C28": -0.14}, "work_function_eV": {"clean": 4.4, "with_it": 3.78}, "d_band_centre_of_the_bonded_atoms_when_clean_eV": 1.4, "largest_move_of_a_slab_atom_Å": 0.24, "wavenumbers_cm-1": "1037i 26 33 38 59 67 76 98 134 163 177 186 195 212 227 253 264 274 284 288 301 317 432 455 475 566 590 594 599 604 612 622 778 788 794 798 799 811 828 835 836 836 854 876 887 897 923 1006 1009 1010 1027 1054 1056 1057 1110 1128 1129 1167 1251 1276 1296 1341 1358 1362 1365 1369 1381 1383 1395 1430 1431 1433 2770 2873 2943 2958 2971 3041 3095 3114 3123 3130 3134 3135 3146 3152 3161", "structure_Å": "Hf1 0.00 0.00 3.76; C2 0.69 -1.59 2.25; H3 0.22 -1.11 1.36; H4 1.79 -1.53 2.26; H5 0.29 -2.59 2.46; C6 1.30 1.65 2.97; H7 0.96 2.02 1.99; H8 2.33 1.26 2.83; H9 1.38 2.53 3.63; C10 1.57 -1.45 5.12; H11 2.15 -2.22 4.62; C12 1.97 -0.11 5.33; H13 2.91 0.34 5.01; C14 0.93 0.56 6.02; H15 0.93 1.61 6.32; C16 -0.12 -0.37 6.24; H17 -1.06 -0.17 6.75; C18 0.27 -1.61 5.67; H19 -0.33 -2.52 5.65; C20 -2.09 1.17 4.31; H21 -2.13 1.70 5.26; C22 -2.43 -0.19 4.08; H23 -2.77 -0.91 4.82; C24 -2.26 -0.44 2.69; H25 -2.45 -1.40 2.21; C26 -1.89 0.77 2.02; H27 -0.81 0.78 0.83; C28 -1.73 1.75 3.06; H29 -1.42 2.78 2.91; Hf(s) 1.24 -2.26 -0.28; Hf(s) -2.38 1.32 -0.22; Hf(s) 0.77 1.04 -0.85"}}, "notes": ["Hf(CH3)2Cp2* is taken as it lands from the gas, with no full bond from its Hf to the slab. A form with one may be much lower, and may be the one in which it lands on another face.", "Whatever has over nine atoms other than H is in a wider cell than the rest. Each energy is taken against its own cell's clean slab."], "doubts": ["Some of these results are doubtful; see the notes after them."], "notes_on_the_results": {"doubts": ["Hf(cyclo[CCHCHCHCH])(CH3)2(Cp)* has a ring that lies on the slab, and holds its Hf by only one carbon, so it's well on the way to splitting."]}, "run_times": ["a search for a fragment's poses with the learned potential PET-MAD (125 atoms): 888 s on 16 vCPUs (AMD EPYC).", "a search for a step's saddles with the learned potential PET-MAD (125 atoms): 2,268 s on 16 vCPUs (Intel Xeon).", "rev-vdW-DF2 search for a saddle and its ends in our DFT code, with the learned potential PET-MAD choosing the steps, 2 runs (125 atoms): 3,061 to 3,197 s each on 16 vCPUs (AMD EPYC, Intel Xeon).", "rev-vdW-DF2 relaxation of a slab in our DFT code (96 atoms): 89 s on 16 vCPUs (AMD EPYC).", "rev-vdW-DF2 single point on a slab in our DFT code, with a search for lower electronic states, 3 runs (96 to 125 atoms): 130 to 801 s each on 16 vCPUs (AMD EPYC, Intel Xeon).", "r²SCAN+rVV10 single point on a slab in our DFT code, with a search for lower electronic states, 2 runs (96 to 125 atoms): 289 to 327 s each on 16 vCPUs (AMD EPYC, Intel Xeon).", "optB88-vdW single point on a slab in our DFT code, with a search for lower electronic states, 2 runs (96 to 125 atoms): 113 to 138 s each on 16 vCPUs (AMD EPYC, Intel Xeon).", "RPBE single point on a slab in our DFT code, with a search for lower electronic states, 2 runs (96 to 125 atoms): 66 to 76 s each on 16 vCPUs (AMD EPYC).", "searches for saddles and their ends with a learned potential, and not DFT (125 atoms): 28 s on one shared H100.", "rev-vdW-DF2 force constants of an adsorbate by finite differences in our DFT code, 5 runs (125 atoms): 1,791 to 3,753 s each on 16 vCPUs (AMD EPYC, Intel Xeon)."]}